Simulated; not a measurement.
{"material": "amorphous Sb₄₀Se₄₇S₁₃", "nominal_atomic_percent": {"S": 13.0, "Sb": 40.0, "Se": 47.0}, "how_its_cells_were_made": "A learned potential (a NEP) cooled 6 melts of about 100 atoms (starting temperature 1200 K) at 0.7 to 2.1 K/ps, under 0.3 GPa, and another, PET-MAD, annealed them. VASP, in r²SCAN+rVV10 without spin, then relaxed each glass's atoms and volume at 0 K. The melts were cooled under a load, which was chosen to bring six trial glasses near their measured densities. So fast a quench leaves more disorder than a real glass has, and the composition may really crystallise or unmix.", "cell": "Number 3 of 6. One cell's values scatter about the glass's.", "atoms_in_the_cell": {"S": 13, "Sb": 40, "Se": 47}, "structure": {"method": "A learned potential's quench, last relaxed in r²SCAN+rVV10 by our DFT code.", "cubic_cell_side_angstrom": 14.437, "positions_angstrom": {"S": [[14.41, 0.54, 13.39], [3.76, 3.65, 1.99], [12.54, 12.05, 4.5], [3.12, 13.38, 11.61], [6.3, 0.52, 14.31], [2.06, 5.11, 5.18], [6.12, 5.03, 13.73], [2.11, 1.69, 4.21], [3.83, 2.48, 7.45], [9.1, 7.18, 12.49], [0.03, 5.76, 11.12], [4.76, 11.94, 0.42], [5.17, 3.56, 10.65]], "Sb": [[12.3, 3.55, 1.38], [2.29, 6.75, 3.35], [2.22, 4.57, 10.67], [8.5, 2.34, 10.7], [0.04, 13.58, 4.63], [0.35, 10.07, 2.69], [11.92, 0.3, 13.14], [10.46, 5.4, 11.39], [0.09, 3.14, 7.66], [6.25, 9.02, 8.32], [5.91, 3.55, 8.27], [1.4, 12.1, 10.36], [3.76, 5.63, 14.12], [11.83, 12.48, 6.86], [6.06, 5.78, 11.38], [11.89, 7.46, 1.75], [0.62, 8.06, 10.47], [7.22, 6.32, 5.88], [0.39, 13.17, 0.51], [3.8, 3.52, 4.48], [12.46, 10.81, 12.42], [10.09, 0.12, 3.05], [7.58, 7.31, 1.68], [12.71, 8.81, 7.44], [3.38, 1.03, 9.48], [9.02, 4.03, 3.6], [9.74, 12.9, 10.4], [1.58, 2.36, 1.89], [6.81, 12.75, 13.42], [4.57, 9.77, 2.57], [9.7, 10.44, 3.16], [10.83, 2.08, 7.24], [2.18, 9.4, 7.13], [7.31, 12.17, 5.98], [3.95, 13.64, 5.67], [4.87, 14.01, 1.65], [0.21, 5.81, 13.99], [12.42, 5.27, 5.24], [9.04, 8.89, 10.73], [5.24, 12.41, 10.7]], "Se": [[3.66, 6.95, 11.79], [0.69, 10.9, 12.59], [0.48, 8.27, 4.59], [8.84, 4.71, 9.44], [10.46, 1.41, 0.72], [4.83, 11.21, 5.72], [4.32, 7.93, 4.47], [3.12, 10.25, 9.61], [10.17, 9.34, 0.88], [12.96, 7.8, 13.82], [13.78, 0.3, 2.43], [5.11, 5.87, 7.52], [10.42, 5.41, 1.01], [1.86, 11.93, 3.7], [7.38, 11.39, 8.52], [12.46, 8.53, 10.02], [2.27, 9.19, 1.23], [12.04, 12.5, 0.08], [6.32, 0.12, 6.17], [12.26, 4.54, 7.89], [8.49, 12.57, 2.24], [0.0, 10.79, 7.59], [5.94, 0.14, 9.59], [10.56, 10.27, 7.2], [13.2, 0.94, 7.29], [2.73, 0.45, 0.44], [13.09, 3.84, 13.32], [8.43, 7.71, 7.83], [8.0, 1.57, 3.3], [6.61, 5.29, 2.98], [0.53, 2.44, 10.09], [7.49, 9.11, 3.69], [2.58, 3.51, 13.01], [9.77, 13.97, 6.35], [11.66, 2.9, 4.41], [9.37, 10.96, 12.28], [9.38, 3.54, 12.82], [2.36, 13.72, 7.82], [12.38, 12.79, 10.7], [10.38, 6.71, 4.81], [8.12, 3.88, 6.07], [1.26, 7.15, 8.1], [10.76, 1.35, 9.84], [6.44, 9.05, 10.92], [8.89, 14.33, 12.39], [5.47, 8.33, 0.57], [14.17, 5.42, 2.18]]}}, "density": {"method": "The volume that VASP's r²SCAN+rVV10 gave after the learned potential's quench.", "known_error": "It was about 4% under the measured density in 32 chalcogenide glasses and films.", "g_per_cm3": 4.97}, "thermal_conductivity": {"method": "Calculated by the harmonic theory of Allen and Feldman, in r²SCAN+rVV10 without spin, by our plane-wave PAW DFT code. That relaxed the cell's atoms again at its volume, to 0.003 eV/Å, and found its force constants by perturbation theory, at 300 eV and Γ. They were interpolated to 4×4×4 wavevectors. The long-ranged forces of the Born charges are left out in this cell, where the filled and empty levels at that k-point, which may be a defect's, lie within 0.5 eV, and the levels there are smeared by 0.05 eV. A mode's diffusivity sums its couplings to the others by the heat flux, and we gave that sum's delta function a Gaussian's standard deviation of 0.34 meV, which is four spacings of the lower half of the modes. The modes have Bose–Einstein statistics, and the structure is frozen at every temperature. Anharmonicity, the long free paths of sound waves, any electrons' heat and a film's interfaces are left out.", "known_error": "It usually reads low, and it failed its check on changes. For about 35 chalcogenide glasses and films at room temperature, it gave a median of about 0.75 of the measured value, and 0.6 to 1.15 for eight in ten. Most bulk selenides read about 0.7, as did Ge₂Sb₂Te₅, the best-measured film, while one laboratory's films and two Te-rich glasses mostly read high. It followed the changes among bulk Ge–Ga–Se glasses, but among like tellurides it did worse than assuming none. Other temperatures are unchecked, and many such glasses soften or crystallise below 600 K.", "at_300_k_w_per_m_k": 0.172, "along_x_y_and_z_at_300_k_w_per_m_k": [0.165, 0.199, 0.152], "by_temperature_w_per_m_k": {"100 K": 0.155, "150 K": 0.165, "200 K": 0.169, "250 K": 0.171, "300 K": 0.172, "400 K": 0.173, "500 K": 0.174, "600 K": 0.174}}, "notes_on_the_results": {"remarks": ["1 of the 6 melts showed Bragg peaks at first, and ended amorphous only when cooled again, faster."]}, "run_times": ["r²SCAN+rVV10 relaxation, perturbation theory and Allen–Feldman sums in our DFT code (100 atoms): 896 s on 16 vCPUs (AMD EPYC)."]}